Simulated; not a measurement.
{"material": "amorphous Hf₀.₇Sr₀.₃O₁.₇ on 4H-SiC", "family": "amorphous insulators on GaN and silicon carbide", "design": {"channel": "4H-SiC", "host": "Hf", "guest": "Sr", "share": 0.3, "nitrogen": 0}, "what": "one cell of amorphous Hf₀.₇Sr₀.₃O₁.₇", "formula": "Hf26Sr11O63", "method": "Quenched from the melt with the learned potential PET-MAD, which also gave the vibrations, and relaxed with its cell in r²SCAN (our DFT code). The gap with vibrations is from one snapshot, so its difference from the gap at rest is noisy. A gap is at Γ. It passes over one filled level for every 20 anions, and up to as many empty ones that are spread over fewer than ten atoms. The optical permittivity is from r²SCAN in VASP.", "check_against_measurements": {"summary": "Barriers for holes were compared with 18 photoemission values from three groups, mostly of simple oxides on GaN. A change of insulator within one group's values was 0.63 eV off, against 1.03 eV for predicting no change, but among the metal oxides alone it was hardly better than predicting no change. Barriers for electrons failed the same check (1.6 eV off, no better than no change), and oxynitrides, the interface's own dipole and the other properties are unchecked.", "properties": {"barrier for holes": {"bar": "missed, with an error in a change of 0.63 eV, where 0.5 was allowed and predicting no change gives 1.03", "least_change_taken_as_resolved": "0.65 eV"}}, "failed": {"barrier for electrons": "an error in a change of 1.63 eV, against a bar of 0.50 and 1.60 for predicting no change"}}, "known_limit": "Against 12 measured cases on GaN and SiC, ten of this method's conduction edges were within about 0.8 eV, as often high as low. MgO's was about 3 eV too low, and that of an oxide of Al and Ti 1.5 eV too high. So a change in the barrier for electrons between insulators was no better than predicting none.", "caveats": ["By our own rule, a cell is partly crystallised if its cations' strongest Bragg peak is over half a perfect crystal's. Glassy ones have 0.15 to 0.4 of it, and some lie between.", "The hybrid's gaps of these glasses can miss those of real films by about 2 eV either way. Silica's is 9.9 eV against a measured 8.9 (Afanas'ev and Stesmans, 2000), and MgO's barriers on GaN are 2.3 eV for holes and 0.1 for electrons, against a measured 1.2 and 2.8 (Supardan and colleagues, 2019)."], "quench_ps": 13.8, "partly_crystallised": false, "density_g_cm3": 7.353, "optical_permittivity_zz": 3.64, "gap_ev": {"r2scan": 4.191, "hse06": 5.206, "dielectric_dependent_pbe0": 6.175, "dielectric_dependent_pbe0_with_vibrations": 5.854}, "cations": {"Hf": {"anions_around": 5.962, "median_bond_angstrom": 2.092}, "Sr": {"anions_around": 6.636, "median_bond_angstrom": 2.579}}, "largest_force_left_ev_angstrom": 0.035, "structure_from_learned_potential": {"lattice_angstrom": [[11.43, 0.0, 0.0], [0.0, 11.43, 0.0], [0.0, 0.0, 11.43]], "sites_fractional": [["Hf", 0.8732, 0.4585, 0.1601], ["Hf", 0.5626, 0.6506, 0.4469], ["Hf", 0.4058, 0.4402, 0.3058], ["Sr", 0.3927, 0.8968, 0.3363], ["Sr", 0.222, 0.1628, 0.5765], ["O", 0.4853, 0.802, 0.4997], ["O", 0.1022, 0.3494, 0.5936], ["Hf", 0.0622, 0.3728, 0.4104], ["O", 0.0457, 0.7199, 0.2924], ["O", 0.3183, 0.3688, 0.6333], ["O", 0.1845, 0.6088, 0.1582], ["O", 0.0621, 0.8567, 0.0728], ["O", 0.0052, 0.8817, 0.7677], ["Hf", 0.1929, 0.6215, 0.3371], ["O", 0.0686, 0.6343, 0.7001], ["O", 0.1914, 0.9366, 0.2672], ["O", 0.4581, 0.8062, 0.7422], ["O", 0.8853, 0.668, 0.8778], ["Sr", 0.9025, 0.623, 0.5364], ["O", 0.998, 0.5004, 0.0303], ["Sr", 0.699, 0.4233, 0.7672], ["O", 0.3702, 0.6325, 0.2987], ["Hf", 0.9208, 0.9553, 0.1226], ["O", 0.628, 0.5268, 0.5588], ["Hf", 0.4886, 0.1669, 0.3707], ["O", 0.6594, 0.7919, 0.977], ["Hf", 0.0742, 0.8672, 0.3963], ["Hf", 0.0426, 0.6745, 0.0874], ["O", 0.9929, 0.382, 0.2491], ["O", 0.9405, 0.8407, 0.5102], ["O", 0.2462, 0.8756, 0.9066], ["O", 0.7281, 0.3511, 0.1952], ["O", 0.6374, 0.1224, 0.4638], ["O", 0.2497, 0.8751, 0.6821], ["O", 0.9729, 0.9919, 0.303], ["Sr", 0.2574, 0.488, 0.9985], ["Hf", 0.7378, 0.6423, 0.9638], ["O", 0.4055, 0.2728, 0.2388], ["O", 0.2352, 0.4436, 0.3385], ["O", 0.2872, 0.105, 0.7734], ["Hf", 0.9948, 0.5211, 0.8431], ["O", 0.7942, 0.0003, 0.6338], ["O", 0.0102, 0.1089, 0.1095], ["O", 0.1034, 0.9984, 0.5115], ["O", 0.54, 0.0511, 0.7523], ["Hf", 0.1425, 0.7707, 0.7897], ["Hf", 0.4748, 0.6464, 0.8183], ["Hf", 0.3964, 0.1787, 0.0866], ["O", 0.4101, 0.0204, 0.9829], ["O", 0.3774, 0.8217, 0.1345], ["Hf", 0.1124, 0.0983, 0.2513], ["O", 0.8902, 0.4812, 0.6985], ["O", 0.4216, 0.6427, 0.9782], ["Hf", 0.1939, 0.4962, 0.6483], ["O", 0.4428, 0.4755, 0.1336], ["O", 0.9066, 0.3477, 0.4888], ["O", 0.1611, 0.4531, 0.8097], ["O", 0.5009, 0.0674, 0.2266], ["O", 0.7386, 0.4544, 0.9806], ["Hf", 0.2516, 0.9177, 0.075], ["Hf", 0.3798, 0.9672, 0.8077], ["Sr", 0.1039, 0.1884, 0.9088], ["O", 0.2943, 0.2763, 0.9884], ["O", 0.1329, 0.216, 0.3746], ["O", 0.3989, 0.5825, 0.5304], ["O", 0.6394, 0.5979, 0.1195], ["Hf", 0.6549, 0.1286, 0.6422], ["Sr", 0.6116, 0.9529, 0.0863], ["Hf", 0.4684, 0.6641, 0.1513], ["Sr", 0.421, 0.2614, 0.8151], ["O", 0.2259, 0.767, 0.4506], ["O", 0.9694, 0.3381, 0.8438], ["O", 0.2415, 0.09, 0.1227], ["O", 0.5714, 0.765, 0.2606], ["O", 0.6475, 0.6278, 0.8132], ["O", 0.1002, 0.5454, 0.476], ["O", 0.7805, 0.2368, 0.6904], ["O", 0.0185, 0.1403, 0.6954], ["O", 0.3742, 0.0811, 0.4491], ["Hf", 0.6085, 0.4062, 0.0877], ["Hf", 0.9762, 0.9827, 0.6317], ["Hf", 0.4764, 0.4278, 0.597], ["Sr", 0.7837, 0.8785, 0.8252], ["O", 0.7253, 0.7197, 0.4274], ["O", 0.4775, 0.475, 0.773], ["O", 0.1213, 0.6634, 0.9295], ["O", 0.4854, 0.3406, 0.4349], ["O", 0.7935, 0.8645, 0.2181], ["O", 0.296, 0.644, 0.727], ["Hf", 0.3459, 0.7577, 0.5951], ["Hf", 0.7409, 0.6957, 0.2478], ["O", 0.8243, 0.5451, 0.3061], ["Hf", 0.9418, 0.3045, 0.6709], ["O", 0.5673, 0.5269, 0.3237], ["Sr", 0.7621, 0.9332, 0.4234], ["Sr", 0.717, 0.3815, 0.4095], ["O", 0.5618, 0.2823, 0.6542], ["O", 0.5395, 0.2651, 0.0118], ["O", 0.8118, 0.989, 0.0001], ["O", 0.8618, 0.6522, 0.1157]]}, "structure_after_r2scan": {"lattice_angstrom": [[11.437, 0.118, -0.074], [0.118, 11.343, -0.029], [-0.074, -0.029, 11.513]], "sites_fractional": [["Hf", 0.8746, 0.4552, 0.1609], ["Hf", 0.5668, 0.6501, 0.4533], ["Hf", 0.4067, 0.4413, 0.3054], ["Sr", 0.3923, 0.8961, 0.3342], ["Sr", 0.2223, 0.1585, 0.5784], ["O", 0.4849, 0.8042, 0.5011], ["O", 0.1032, 0.3485, 0.5931], ["Hf", 0.0664, 0.3738, 0.41], ["O", 0.0452, 0.7231, 0.2913], ["O", 0.3199, 0.3703, 0.6329], ["O", 0.1803, 0.6018, 0.1589], ["O", 0.0609, 0.8561, 0.0735], ["O", 0.0063, 0.8786, 0.767], ["Hf", 0.192, 0.623, 0.3368], ["O", 0.0663, 0.6334, 0.7023], ["O", 0.1886, 0.9413, 0.268], ["O", 0.4581, 0.8053, 0.7426], ["O", 0.8822, 0.6679, 0.883], ["Sr", 0.9042, 0.6238, 0.5341], ["O", 0.9964, 0.4977, 0.0287], ["Sr", 0.7015, 0.4225, 0.7662], ["O", 0.3671, 0.6334, 0.2958], ["Hf", 0.9201, 0.9579, 0.1229], ["O", 0.6308, 0.5241, 0.5618], ["Hf", 0.4863, 0.1663, 0.3709], ["O", 0.6568, 0.7926, 0.9765], ["Hf", 0.0733, 0.8717, 0.3955], ["Hf", 0.0405, 0.6714, 0.0861], ["O", 0.9971, 0.3766, 0.2478], ["O", 0.9405, 0.8428, 0.5072], ["O", 0.2459, 0.8769, 0.9074], ["O", 0.7315, 0.3479, 0.195], ["O", 0.6365, 0.1221, 0.4646], ["O", 0.2487, 0.8769, 0.683], ["O", 0.9715, 0.9999, 0.3023], ["Sr", 0.2607, 0.4889, 0.9971], ["Hf", 0.7352, 0.6408, 0.9667], ["O", 0.4054, 0.2735, 0.2392], ["O", 0.2371, 0.4434, 0.3401], ["O", 0.2872, 0.1072, 0.7766], ["Hf", 0.9933, 0.521, 0.8424], ["O", 0.7941, 0.9982, 0.6359], ["O", 0.0073, 0.1105, 0.1064], ["O", 0.1026, 0.9972, 0.5147], ["O", 0.5388, 0.0513, 0.7512], ["Hf", 0.147, 0.7691, 0.7903], ["Hf", 0.4743, 0.6454, 0.8191], ["Hf", 0.396, 0.1768, 0.0877], ["O", 0.4142, 0.0221, 0.982], ["O", 0.368, 0.8186, 0.1343], ["Hf", 0.1097, 0.1036, 0.2491], ["O", 0.8893, 0.4844, 0.6958], ["O", 0.4249, 0.6416, 0.9781], ["Hf", 0.1909, 0.4954, 0.6508], ["O", 0.446, 0.4751, 0.1349], ["O", 0.9104, 0.3511, 0.4846], ["O", 0.1609, 0.4497, 0.811], ["O", 0.4984, 0.0646, 0.2291], ["O", 0.7343, 0.4508, 0.979], ["Hf", 0.2434, 0.9174, 0.0753], ["Hf", 0.3806, 0.9674, 0.8108], ["Sr", 0.1069, 0.1922, 0.9062], ["O", 0.2957, 0.2769, 0.9882], ["O", 0.1362, 0.2147, 0.3776], ["O", 0.4036, 0.5866, 0.5324], ["O", 0.6402, 0.5965, 0.1212], ["Hf", 0.6541, 0.1267, 0.6408], ["Sr", 0.6146, 0.9563, 0.0869], ["Hf", 0.4682, 0.6641, 0.1526], ["Sr", 0.4242, 0.2596, 0.8174], ["O", 0.2262, 0.7695, 0.4498], ["O", 0.965, 0.3387, 0.8392], ["O", 0.24, 0.0916, 0.1222], ["O", 0.5708, 0.77, 0.2551], ["O", 0.6464, 0.6265, 0.8153], ["O", 0.1027, 0.5472, 0.4766], ["O", 0.7817, 0.2389, 0.6747], ["O", 0.0182, 0.14, 0.6946], ["O", 0.3754, 0.081, 0.45], ["Hf", 0.6103, 0.4023, 0.0869], ["Hf", 0.9764, 0.9809, 0.6328], ["Hf", 0.4763, 0.4272, 0.5975], ["Sr", 0.7832, 0.876, 0.8254], ["O", 0.7256, 0.7214, 0.4263], ["O", 0.4783, 0.4738, 0.7731], ["O", 0.12, 0.6633, 0.9301], ["O", 0.4877, 0.3422, 0.4351], ["O", 0.7943, 0.8657, 0.2185], ["O", 0.2935, 0.6454, 0.7257], ["Hf", 0.3465, 0.76, 0.5939], ["Hf", 0.7402, 0.6969, 0.248], ["O", 0.8258, 0.5427, 0.3055], ["Hf", 0.9422, 0.3055, 0.6656], ["O", 0.567, 0.5313, 0.3263], ["Sr", 0.7624, 0.9362, 0.4217], ["Sr", 0.719, 0.3781, 0.41], ["O", 0.5614, 0.2811, 0.6567], ["O", 0.5402, 0.2595, 0.0164], ["O", 0.8107, 0.9879, 1.0], ["O", 0.8611, 0.6497, 0.1177]]}, "run_times": ["r²SCAN and HSE06 on the channel's crystal in our DFT code (8 atoms): 8 s on 16 vCPUs (Intel Xeon).", "melt, quench and vibrations of the glass with PET-MAD, 6 runs (100 atoms): 2,120 to 2,501 s each on 4 vCPUs (AMD EPYC).", "r²SCAN relaxation of the glass in our DFT code, 6 runs (100 atoms): 233 to 700 s each on 16 vCPUs (AMD EPYC, Intel Xeon).", "levels of the glass in our DFT code, once with HSE06 and twice with dielectric-dependent PBE0, 6 runs (100 atoms): 541 to 2,048 s each on 16 vCPUs (AMD EPYC, Intel Xeon).", "melt and quench of the insulator on the channel with PET-MAD, 10 runs (272 atoms): 877 to 4,091 s each on 16 vCPUs (AMD EPYC).", "r²SCAN relaxation of the stack in our DFT code, 10 runs (368 atoms): 272 to 892 s each on 16 vCPUs (AMD EPYC, Intel Xeon)."]}